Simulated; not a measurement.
{"formula": "Zn2TiO4", "space_group": "P4_322", "property": "point defect", "of": {"defect": "Ti on Zn's site", "site": ["Zn", "4a", 0, 0.2432, 0]}, "method": {"name": "r²SCAN supercell at one k-point, searched from several starting structures in PBEsol, relaxed in VASP, given its energies by single points in our DFT code, corrected for its size, and set against HSE06's band edges", "program": "VASP 6.6.1 for the supercells' structures, with our DFT code for their energies, our DFT code for the band edges and the permittivity, and pydefect 0.10.1 for the correction", "known_error": "This sort of defect wasn't checked systematically, but donors' levels deeper than 0.1 eV were 0.4 eV from measured ones on average, and anion vacancies' 0.6 eV; formation energies were 0.5 eV off for Schottky and Frenkel pairs, nearly all in halides, and a like calculation of neutral oxygen vacancies was 0.8 eV off. All those tests but the oxygen vacancies' had VASP's energies for the supercells, and not our DFT code's. The cells weren't relaxed again in our DFT code, which would usually change the energies only slightly. A capture's relaxation and emission peak are more sensitive to that."}, "notes": ["Charges from +2 to 0 were calculated, in a supercell of 112 atoms whose images lie 11.9 Å apart. There, at one mean-value k-point, away from Γ, VASP relaxed twelve defect structures with PBEsol, and then, with r²SCAN, the best at each charge that the defect held. A relaxation stops, often at its first step in the second functional, once it is predicted to gain under 4 meV more in the first or 8 meV in the second, and that gain is counted. One that runs out of steps may have up to 50 meV left. The size correction (after Kumagai and Oba) uses a static permittivity of 20 to 27 by axis. Of two sites it is on the one that is lowest at a charge of +2, by 0.47 eV in PBEsol. Its other charges were started only there, and on another site its levels may differ.", "Where Ti has a partly filled d or f shell, its levels are less sure, since r²SCAN misplaces such a shell.", "Each charge's spin was chosen at a k-point that splits degenerate levels, and in PBEsol unless another came close there, so a higher one may be the true one. Only the nearest neighbours are listed, so longer bonds may be left out. In such a compound of Ti, HSE06's gap may be too wide as well as too narrow, and the levels' depths err with it. The edges' error also passes into the formation energies of charged states, and of those with a shallow or localised carrier.", "The remaining notes are on the crystal's structure and ground state.", "The gap in r²SCAN is typically 20 to 30% too narrow, by our tests."], "caution": "Some of these results are doubtful; see the notes after them.", "values": {"host_band_gap_eV": 4.16, "stable_charges": [2, 1, 0], "further_charges_may_be_stable": true, "transition_levels": [{"charges": "+2/+1", "above_valence_band_eV": 3.27, "below_conduction_band_eV": 0.89, "kind": "electron localised at the defect"}, {"charges": "+1/0", "above_valence_band_eV": null, "below_conduction_band_eV": null}], "formation_energy_with_fermi_level_at_valence_band_top_eV": {"+2": -6.18, "+1": -2.91, "0": null}, "formation_energy_with_fermi_level_in_mid_gap_eV": -2.02, "growth_for_these_energies": {"favours_the_defect": "most", "chemical_potentials_from_elements_at_0_K_eV": {"Ti": -3.5, "Zn": 0.0}, "in_equilibrium_with": ["the phases into which the crystal would decompose, in its place", "elemental Zn", "solid ZnO from the Materials Project", "solid Zn₂Ti₃O₈ from the Materials Project"]}, "opposite_growth": {"chemical_potentials_from_elements_at_0_K_eV": {"Ti": -7.85, "Zn": -2.17}, "in_equilibrium_with": ["the phases into which the crystal would decompose, in its place", "O₂ gas at 1000 K and 1 bar", "solid ZnO from the Materials Project", "solid Zn₂Ti₃O₈ from the Materials Project"], "adds_to_formation_energy_eV": 2.17}, "unpaired_electrons": {"+2": 0, "+1": 1}, "capture_of_a_carrier": {"charge_before": 1, "captures": "hole", "zero_phonon_line_eV": 3.27, "relaxation_energy_eV": 0.88, "mean_phonon_energy_meV": 67, "huang_rhys_factor": 13.2, "classical_barrier_to_nonradiative_capture_eV": 1.63, "emission_peak_if_radiative_eV": 2.39, "emission_width_at_300_K_eV": 0.62}}, "structure": {"cell": {"a": 5.999, "c": 8.38}, "sites": [["Zn", "4a", 0, 0.2432, 0], ["Zn", "4c", 0.2534, 0.2534, 0.625], ["Ti", "4b", 0.5, 0.2376, 0], ["O", "8d", 0.0244, 0.2646, 0.2503], ["O", "8d", 0.265, 0.4844, 0.0168]], "relaxed_in": "r²SCAN", "starting_structure": "a measured one from the Crystallography Open Database"}, "ground_state": {"method": "r²SCAN", "program": "our DFT code", "energy_above_hull_meV_per_atom": 13, "magnetic_order": "none"}, "notes_on_the_results": {"notes": ["Aligned by the mean electrostatic potential, HSE06's valence-band top lies 0.85 eV below r²SCAN's, and its conduction-band bottom 0.54 eV above r²SCAN's, whose gap is 2.76 eV with the supercell's settings. Unless it is said below, a deep level stays put while those edges move, so its depth changes by that edge's shift.", "The formation energies and levels are from single points in our DFT code with r²SCAN, at the same k-point, on the structures that VASP relaxed: the perfect cell's and the defect's at charges of +2, +1 and 0, and also as the trapped electron distorts it. The elements' energies are our DFT code's too, as the chemical potentials are. The structures, the spins, the orbitals that decide which states count, the band masses and the relaxation that follows a capture are VASP's. So are r²SCAN's own gap and band edges above, and the energy by which the perfect crystal traps a carrier, which therefore compares only roughly with the energies here.", "At the level (+2/+1) the electron is localised on a single Ti (one with 6 O neighbours). Its energy is taken from the orbital that it fills, in the distorted cell with that orbital empty, since r²SCAN would spread it out, and moves with the conduction-band bottom from r²SCAN to HSE06. The level (+1/0) isn't given: a further electron may well be held like the one before it, but this method can't show how deeply. It isn't known whether the defect can turn negative.", "At a charge of +2, it has 6 O at 1.94 to 2.02 Å, where Zn had 6 O at 2.06 to 2.15 Å. At a charge of +1 the defect has the localised electron. 64% of its orbital is on one Ti, with 20% on another Ti nearby. The first Ti's 6 bonds to O, of 1.94 to 2.02 Å, change by between −0.01 and +0.12 Å.", "These energies put the crystal 13 meV per atom above its competing phases of other formulas, which is within the functional's error, so it is taken as level with them, which narrows the chemical potentials' range or fixes them.", "At a charge of +1 the defect can capture a hole from the valence-band top, which frees 3.27 eV. The atoms then move, by 1.6 amu^½ Å in mass-weighted distance, and give 0.88 eV to phonons, so the emission peaks at 2.39 eV. Of that relaxation, 0.32 eV is the correction for the cell's size, mostly for the ions' polarisation beyond it. The motion and its forces are only those within the cell. By the forces that set off that motion, the phonons' mean energy is 67 meV, and so the Huang–Rhys factor is 13. That makes the band 0.57 eV wide at half its height in the cold, and 0.62 eV at 300 K. The two states' parabolas cross 1.6 eV up, which is the classical barrier to capture without light. Any error in HSE06's gap passes into these energies. Stiff modes rule the phonons' mean energy, so the Huang–Rhys factor is a lower bound. This isn't the light of a transition within Ti's own d or f shells, which wasn't calculated. The hole is taken from its band's edge, though by this method it first traps itself in this crystal, by 0.47 eV, which would lower the zero-phonon line by as much. In our tests in GaN, this method's emission peaks were 0.15 to 0.9 eV too low.", "These further numbers aren't settled. A state at a charge of 0 isn't counted, since this method can't put a further, loosely held electron on the same footing as the trapped first one. If it is counted, then by r²SCAN's own states, at +2, +1 and 0, without the trapped one, the metastable (+1/0) lies 0.61 eV below the conduction-band bottom, and (+2/0) lies 0.41 eV below the conduction-band bottom. A carrier in a wide orbital is counted from its band edge there, and moves with it from r²SCAN to HSE06. The energy of so spread an electron depends on the cell. At its one k-point, the perfect crystal's lowest empty level lies 0.07 eV above the conduction-band bottom.", "By this method an electron also traps itself in the perfect crystal, by 0.32 eV, so no more than the rest of its depth binds it to the defect.", "These numbers aren't settled, and are only for information. With the Fermi level at the valence-band top, the formation energy came out at 1.20 eV or less at a charge of 0. A bound isn't a run's energy, but that of the next charge with a weakly bound carrier added.", "O₂ is taken as no richer than at 1000 K and 1 bar, and all else is at 0 K. With the Fermi level less than 3.09 eV above the valence-band top its energy is below zero, so it would form until it had pushed the Fermi level back."]}, "run_times": {"this_property": ["Our DFT code, r²SCAN single point, 6 runs: from 11 s (28 atoms, 36 k-points) to 4.0 min (112 atoms, 1 k-point, spin-polarised, charged cell) on 4 vCPUs, summing to 13 min.", "Our DFT code, HSE06 single point with band energies (28 atoms, 32 k-points, bands at 3 k-points): 2.1 min on 16 vCPUs (AMD EPYC).", "Our DFT code, r²SCAN single point with band energies, 2 runs (28 atoms, 64 k-points): 30 s (bands at 4 k-points) and 40 s (bands at 14 k-points) on 4 vCPUs.", "Our DFT code, r²SCAN DFPT Γ-point phonons, permittivity and Born charges with their ground state (28 atoms, 64 k-points, further k-points of its own for the field's response): 11 min on 4 vCPUs (Intel Xeon Platinum 8259CL).", "pydefect, finite-size charge corrections, 13 runs: 2 to 3 s each on 4 vCPUs, summing to 29 s.", "Its runs, timed or not, include those on the perfect crystal, and any on an element, but not those behind its hull of competing phases."]}}